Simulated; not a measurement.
{"formula": "NbVMn2", "space_group": "Fm-3m", "property": "magnetic ground state among collinear orders", "method": {"name": "r²SCAN", "program": "dft", "known_error": "On metals of V to Ni other than oxides and halides in our tests, it told rightly whether a magnet has a net moment or is an antiferromagnet in 82 of 96, made strong magnets' net moments 14% too large on average, and gave moments to 13 of 22 that have no magnetic order. Its competing phases and elements may have used any of our builds. Put on one zero, their energies agreed within 0.13 meV per atom in nine of ten, but about one magnetic run in fifty ended in another state."}, "notes": ["The moments are spins alone, and a site's is that within a sphere whose radius is about 0.4 of its atom's shortest bond.", "The polarisation is averaged over about 0.1 eV.", "Moments that are too large can reverse the polarisation's sign, as they do in iron.", "In our tests r²SCAN made most magnetic metals' net moments too large, a few by over half. A weak moment can be several times too large, and even a large one may not be real."], "caution": "Some of these results are doubtful; see the notes after them.", "structure": {"cell": {"a": 6.116}, "sites": [["Nb", "4a", 0, 0, 0], ["V", "4b", 0.5, 0.5, 0.5], ["Mn", "8c", 0.25, 0.25, 0.25]], "relaxed_in": "r²SCAN", "starting_structure": "a calculated one from the Alexandria database"}, "values": {"magnetic_order": "ferrimagnetic", "kind_of_order_is_decided_in_this_method": true, "net_moment_μB_per_formula_unit": 1.11, "magnetisation_T": 0.23, "site_moments_μB": {"Nb": -0.92, "V": -2.1, "Mn": 2.55}, "spin_polarisation_at_fermi_level_percent": 22, "list_of_orders": [{"order": "the ground state's order (spins opposed in all of the Mn–Nb pairs at 2.65 Å)", "energy_meV_per_magnetic_atom": 0}, {"order": "no moments", "energy_meV_per_magnetic_atom": 154}]}, "ground_state": {"method": "r²SCAN", "program": "dft", "energy_above_hull_meV_per_atom": 79}, "notes_on_the_results": {"notes": ["By their coarse meshes of k-points, the list's energies can be several meV off.", "Spins are opposed in all of the Mn–V pairs at 2.65 Å and in none of the Mn–Mn pairs at 3.06 Å.", "This is the lowest state found from 17 collinear starts. The list's distances and energies, per V or Mn atom, are from rougher runs with fewer k-points, on the structure relaxed from parallel spins. Some spins of a parallel start turned over by themselves, so there is no relaxed parallel state to compare with."]}}